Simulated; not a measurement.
{"formula": "GaVO3", "space_group": "Pnma", "property": "a calculation that gave no result", "of": {"calculation": "magnetocrystalline anisotropy", "settings": {"functional": "r2SCAN", "self-consistent": false}}, "method": {"name": "magnetocrystalline anisotropy, for the crystal as relaxed in r²SCAN+U (U = 1 eV on V)", "program": "dft"}, "notes": ["The remaining notes are on the crystal's structure and ground state.", "In our tests on oxides, the gap in r²SCAN with a U missed measured ones by 0.5 eV on average, and was about as often too wide as too narrow.", "r²SCAN+U can choose the wrong magnetic order, or give one to a crystal that really has none."], "caution": "The crystal's structure or ground state is in some doubt; see the notes after the results.", "structure": {"cell": {"a": 5.067, "b": 7.767, "c": 5.053}, "sites": [["Ga", "4c", 0.0117, 0.25, 0.4839], ["V", "4a", 0, 0, 0], ["O", "4c", 0.3758, 0.25, 0.3719], ["O", "8d", 0.1701, 0.5742, 0.3421]], "relaxed_in": "r²SCAN+U (U = 1 eV on V)", "starting_structure": "a calculated one from the Alexandria database"}, "ground_state": {"method": "r²SCAN+U", "program": "dft", "energy_above_hull_meV_per_atom": 109, "magnetic_order": "ferromagnetic"}, "notes_on_the_results": {"notes": ["The anisotropy is not settled, since spin–orbit coupling cants the spins or mixes the levels too strongly for second variation to hold. Second variation gives K = 0.0132 MJ/m³, which isn't given as a value. Spin–orbit coupling is added to the collinear state by second variation. In r²SCAN the spin moments within atomic spheres are V 1.52 μB. This calculation leaves out the U, so its moments and gap differ from the ground state's. The net spin moment gives μ₀M = 0.47 T. Without spin–orbit coupling, and on a rough k-mesh, the gap is about 0.5 eV. The finest k-mesh has 576 points, with 115 empty bands and a smearing of 0.05 eV.", "The remaining notes are on the crystal's structure and ground state.", "The crystal lies 109 meV per atom above another structure of this formula, one from our own calculations in space group C2/c."]}, "run_times": {"this_calculation": ["r²SCAN single point with force-theorem magnetic anisotropy, 3 runs (20 atoms, spin-polarised): from 27 s (75 k-points) to 76 s (72 k-points, 576-point k-mesh for the non-self-consistent bands) on 16 vCPUs (AMD EPYC), summing to 2.3 min.", "pymatgen, Ewald sums of magnetic dipoles: 1 s on 4 vCPUs (AMD EPYC).", "Together these used 37 vCPU-minutes."]}}